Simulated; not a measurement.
{"formula": "RbScSe2", "space_group": "P6_3/mmc", "property": "band gap", "method": {"name": "HSE06, without phonons or spin–orbit coupling, but for the values that name the coupling", "program": "dft", "known_error": "In our tests on 150 semiconductors to which it gave 1 to 4 eV, HSE06 missed the measured gap by 0.3 eV on average, and was up to about 1 eV too narrow in ionic ones."}, "notes": ["The change that spin–orbit coupling makes to the gap is from HSE06 made self-consistent with it.", "In our tests on 16 gaps under 4 eV, HSE06 with the coupling was 0.2 eV narrower than measured on average, and it can be 1 eV narrower in an ionic crystal."], "values": {"band_gap_eV": 2.33, "gap_type": "indirect", "valence_top_at": "Γ", "conduction_bottom_at": "M", "least_direct_gap_eV": 3.14, "least_direct_gap_at": "Γ", "band_gap_with_spin_orbit_eV": 2.18, "least_direct_gap_with_spin_orbit_eV": 2.98}, "structure": {"cell": {"a": 3.993, "c": 15.685}, "sites": [["Rb", "2c", "1/3", "2/3", 0.25], ["Sc", "2a", 0, 0, 0], ["Se", "4f", "1/3", "2/3", 0.594]], "relaxed_in": "r²SCAN+rVV10", "starting_structure": "a calculated one from the Alexandria database"}, "ground_state": {"method": "r²SCAN+rVV10", "program": "dft", "energy_above_hull_meV_per_atom": 0, "band_gap_eV": 1.75, "magnetic_order": "none"}, "run_times": {"this_property": ["HSE06 single point (8 atoms, 72 k-points): 19 s on 16 vCPUs (Intel Xeon).", "r²SCAN+SOC single point with band energies (8 atoms, 50 k-points, with a search for the band edges over many further k-points): 7 s on 16 vCPUs (Intel Xeon).", "HSE06+SOC single point (8 atoms, 72 k-points): 68 s on 16 vCPUs (Intel Xeon).", "r²SCAN single point, 2 runs (8 atoms): 6 s (72 k-points) and 10 s (300 k-points) on 4 vCPUs (Intel Xeon).", "r²SCAN single point with band energies, 3 runs (8 atoms, 72 k-points): from 6 s (bands at 10 k-points) to 14 s (bands at 56 k-points) on 4 vCPUs (Intel Xeon), summing to 28 s.", "Together these used 28 vCPU-minutes."]}}